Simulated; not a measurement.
{"formula": "Ti3Ni3Rh", "space_group": "P6_3/m", "property": "orbital make-up of the electronic states", "method": {"name": "r²SCAN, with Löwdin's projections of the states", "program": "our DFT code", "known_error": "In our tests on 61 crystals, our DFT code and VASP agreed within 0.05 eV on a centre and 1 point on a share nine times in ten, but another choice of orbitals often changes a share by 10 to 60% of itself, and typically moves a centre by 0.1 eV, or by 0.3 for an early metal's d and 0.7 for a metal's p."}, "notes": ["Our DFT code projects the states on free atoms' orbitals, made orthogonal by Löwdin's method, and our own script averages over energy, so counts and shares are approximate.", "A shell's centre is the mean energy of the middle 80% of its filled states, over all its element's atoms, and its marks are the means around their 10% and 90% points. Its count includes its share of the bonds, so a formally empty shell has one too.", "Energies are from the Fermi level, and states are counted down to −12 eV, or −17 for Ti 3d. A shell may have gaps between its marks, so its centre is a mean and needn't be a level. Weight in a distant band can pull a mark far out, and the centre too.", "Densities of states are of both spins, and are converged to about 5%, except beside narrow peaks and in dips. Those at the Fermi level are averaged over about 0.1 eV, so beside a steep edge they take in its tail.", "The rest of the states lies in shells that aren't named, such as most elements' outer s, or in no orbital, as between the atoms. Most metals' empty p shells aren't projected on, so their neighbours' counts and shares take in part of that weight."], "values": {"filled_shells": {"Ti 3d": {"electrons_per_atom": 2.9, "centre_eV": -2.42, "lower_mark_eV": -4.5, "upper_mark_eV": -0.5}, "Ni 3d": {"electrons_per_atom": 8.8, "centre_eV": -2.56, "lower_mark_eV": -4.1, "upper_mark_eV": -1.2}, "Rh 4d": {"electrons_per_atom": 8.3, "centre_eV": -3.31, "lower_mark_eV": -4.5, "upper_mark_eV": -1.6}}, "states_at_the_fermi_level_per_eV_per_atom": 0.76, "mean_states_per_eV_per_atom_in_ranges_from_the_fermi_level": {"−1.5 to 0 eV": 0.79, "−0.3 to 0 eV": 0.49, "0 to 0.3 eV": 1.11, "0 to 1.5 eV": 1.16}, "shares_at_the_fermi_level_percent": {"Ti 3d": 55, "Ni 3d": 24, "Rh 4d": 6, "the rest": 15}, "states_at_the_fermi_level_per_eV_per_atom_of_its_element": {"Ti 3d": 0.97, "Ni 3d": 0.42, "Rh 4d": 0.33}}, "structure": {"cell": {"a": 7.08, "c": 4.285}, "sites": [["Ti", "6h", 0.4329, 0.0921, 0.25], ["Ni", "6h", 0.0445, 0.8224, 0.25], ["Rh", "2c", "1/3", "2/3", 0.25]], "relaxed_in": "r²SCAN", "starting_structure": "a calculated one from the Alexandria database"}, "ground_state": {"method": "r²SCAN", "program": "our DFT code", "energy_above_hull_meV_per_atom": 90, "magnetic_order": "none"}, "notes_on_the_results": {"notes": ["Within 1.5 eV of the Fermi level the density of states, per eV and atom and averaged over about 0.1 eV, is highest (1.64) at +0.45 eV. Within 1.5 eV of the Fermi level it is lowest (0.46) at −0.20 eV."]}, "run_times": {"this_property": ["Our DFT code, r²SCAN single point with density of states (14 atoms, 288 k-points, 1,815-point k-mesh for the density of states): 49 s on 16 vCPUs (Intel Xeon)."]}}